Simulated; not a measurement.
{"formula": "NiPdGa", "space_group": "Cm", "property": "orbital make-up of the electronic states", "method": {"name": "r²SCAN, with Löwdin's projections of the states", "program": "our DFT code", "known_error": "In our tests on 61 crystals, our DFT code and VASP agreed within 0.05 eV on a centre and 1 point on a share nine times in ten, but another choice of orbitals often changes a share by 10 to 60% of itself, and typically moves a centre by 0.1 eV, or by 0.3 for an early metal's d and 0.7 for a metal's p."}, "notes": ["Our DFT code projects the states on free atoms' orbitals, made orthogonal by Löwdin's method, and our own script averages over energy, so counts and shares are approximate.", "A shell's centre is the mean energy of the middle 80% of its filled states, over all its element's atoms, and its marks are the means around their 10% and 90% points. Its count includes its share of the bonds, so a formally empty shell has one too.", "Energies are from the Fermi level, and states are counted down to −12 eV, or −17 for Ga 4s and Ga 4p. A shell may have gaps between its marks, so its centre is a mean and needn't be a level. Weight in a distant band can pull a mark far out, and the centre too.", "Densities of states are of both spins, and are converged to about 5%, except beside narrow peaks and in dips. Those at the Fermi level are averaged over about 0.1 eV, so beside a steep edge they take in its tail.", "The rest of the states lies in shells that aren't named, such as most elements' outer s, or in no orbital, as between the atoms. Most metals' empty p shells aren't projected on, so their neighbours' counts and shares take in part of that weight."], "values": {"filled_shells": {"Ni 3d": {"electrons_per_atom": 8.9, "centre_eV": -1.58, "lower_mark_eV": -3.5, "upper_mark_eV": -0.5}, "Pd 4d": {"electrons_per_atom": 9.3, "centre_eV": -3.7, "lower_mark_eV": -5.5, "upper_mark_eV": -1.6}, "Ga 4s": {"electrons_per_atom": 1.2, "centre_eV": -7.29, "lower_mark_eV": -9.5, "upper_mark_eV": -2.1}, "Ga 4p": {"electrons_per_atom": 2.2, "centre_eV": -4.11, "lower_mark_eV": -7.5, "upper_mark_eV": -1.2}}, "states_at_the_fermi_level_per_eV_per_atom": 0.38, "mean_states_per_eV_per_atom_in_ranges_from_the_fermi_level": {"−1.5 to 0 eV": 1.29, "−0.3 to 0 eV": 0.5, "0 to 0.3 eV": 0.34, "0 to 1.5 eV": 0.37}, "shares_at_the_fermi_level_percent": {"Ni 3d": 55, "Ga 4p": 20, "Pd 4d": 14, "Ga 4s": 4, "the rest": 7}, "states_at_the_fermi_level_per_eV_per_atom_of_its_element": {"Ni 3d": 0.63, "Pd 4d": 0.16, "Ga 4s": 0.042, "Ga 4p": 0.22}}, "structure": {"cell": {"a": 8.023, "b": 3.8, "c": 5.285, "beta": 102.69}, "sites": [["Ni", "2a", 0, 0, 0], ["Ni", "2a", 0.3178, 0, 0.1577], ["Pd", "2a", 0.3459, 0, 0.6791], ["Pd", "2a", 0.6432, 0, 0.3562], ["Ga", "2a", 0.6775, 0, 0.8825], ["Ga", "2a", 0.9694, 0, 0.4568]], "relaxed_in": "r²SCAN", "starting_structure": "a calculated one from the Alexandria database"}, "ground_state": {"method": "r²SCAN", "program": "our DFT code", "energy_above_hull_meV_per_atom": 63, "magnetic_order": "none"}, "notes_on_the_results": {"notes": ["Within 1.5 eV of the Fermi level the density of states, per eV and atom and averaged over about 0.1 eV, is highest (2.00) at −0.95 eV. It stays above half of that from −2.28 to −0.38 eV, which reaches beyond those 1.5 eV. Within 1.5 eV of the Fermi level it is lowest (0.31) at the upper end of that range.", "The remaining notes are on the crystal's structure and ground state.", "Another structure of this formula, one from OQMD in space group Pnma, lies 20 meV per atom below the crystal."]}, "run_times": {"this_property": ["Our DFT code, r²SCAN single point with density of states (6 atoms, 700 k-points, 4,693-point k-mesh for the density of states): 91 s on 16 vCPUs (Intel Xeon)."]}}